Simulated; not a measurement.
{"formula": "TlLaSiS4", "space_group": "P2_1", "property": "refractive index and optical absorption", "method": {"name": "r²SCAN+rVV10 by independent particles, moved to HSE06's gap, without excitons, local fields, phonons or spin–orbit coupling", "program": "dft", "known_error": "In our tests on 54 crystals with direct gaps over 1.2 eV, it missed the refractive index measured below the gap by 3% on average, while Abbe numbers were about a quarter too high, and absorption near the edge was often only half the measured."}, "notes": ["If p, d or f levels of Tl form a band edge, spin–orbit coupling mixes them, which can brighten a weak or forbidden transition, though not one that parity forbids, and can shrink the spread between polarisations. r²SCAN+rVV10 misplaces the f levels of La, so the transitions from or to them are unreliable.", "The onsets share the error of HSE06's gap. In our tests on 150 semiconductors to which it gave 1 to 4 eV, HSE06 missed the measured gap by 0.3 eV on average, and was up to about 1 eV too narrow in ionic ones.", "Coordinates of k are in the reciprocal axes of the conventional cell.", "The remaining notes are on the crystal's structure and ground state.", "The gap in r²SCAN+rVV10 is typically 20 to 30% too narrow, by our tests."], "caution": "Some of these results are doubtful; see the notes after them.", "values": {"refractive_index_at_long_wavelengths": 2.39, "electronic_permittivity": 5.71, "refractive_index_at_589_nm": 2.51, "refractive_index_at_589_nm_by_polarisation": {"at 37° from a": 2.48, "along b": 2.51, "at 19° from c": 2.53}, "birefringence_at_long_wavelengths": 0.042, "birefringence_at_589_nm": 0.047, "abbe_number": 16, "onset_of_direct_absorption_at_1_per_μm_eV": 3.7, "onset_above_band_gap_eV": 0.27, "onset_of_direct_absorption_at_10_per_μm_eV": 4.18, "direct_absorption_at_589_nm_per_μm": 0, "efficiency_of_an_ideal_solar_cell_0.5_μm_thick_by_direct_absorption_percent": 0.7}, "structure": {"cell": {"a": 6.57, "b": 6.576, "c": 8.631, "beta": 107.85}, "sites": [["Tl", "2a", 0.2287, 0, 0.4313], ["La", "2a", 0.264, 0.0128, 0.9463], ["Si", "2a", 0.2923, 0.4957, 0.191], ["S", "2a", 0.0992, 0.4958, 0.3446], ["S", "2a", 0.11, 0.4758, 0.9391], ["S", "2a", 0.4916, 0.7565, 0.2264], ["S", "2a", 0.4872, 0.7505, 0.7655]], "relaxed_in": "r²SCAN+rVV10", "starting_structure": "a guess, made by putting other elements into another crystal's structure, and relaxing or resizing it with learned potentials"}, "ground_state": {"method": "r²SCAN+rVV10", "program": "dft", "energy_above_hull_meV_per_atom": 0, "magnetic_order": "none"}, "notes_on_the_results": {"notes": ["Every transition is moved up by 0.55 eV, which makes the least direct gap 3.45 eV, as in HSE06. That is also its band gap, to within 0.02 eV.", "The transition across r²SCAN+rVV10's least direct gap, at the zone-boundary point k = (0.5, 0, −0.5), is weak: its Kane energy 2|p|²/m is 0.14 eV, as a mean over polarisations. The first transition at that point whose mean Kane energy is 1 eV or more lies 0.65 eV higher.", "Some polarisation reaches 1 per μm at 3.55 eV, and at 3.86 eV all of them do, a spread of 0.32 eV. The first polarisation lies along b and the last at 3° from c, 90° apart.", "Up to 10 eV, the mean ε₂, smoothed by 0.1 eV, has a peak of 11 at 5.7 eV.", "Spin–orbit coupling, which is left out, narrows the least direct gap by 0.06 eV, and may move the onsets by as much."]}, "run_times": {"this_property": ["HSE06 single point with band energies (14 atoms, 24 k-points, bands at 4 k-points): 17 s on 16 vCPUs (AMD EPYC).", "r²SCAN+rVV10 single point with independent-particle optics (14 atoms, 54 k-points, 141 bands, k·p interpolation between the k-points): 2.4 min on 4 vCPUs (Intel Xeon).", "r²SCAN+rVV10 single point with independent-particle optics (14 atoms, 54 k-points, 1 k-point for the optics, 53 empty bands): 77 s on 4 vCPUs (Intel Xeon).", "Together these used 19 vCPU-minutes."]}}